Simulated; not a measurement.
{"formula": "Ca2Fe2O5", "space_group": "Pnma", "property": "relaxed structure and ground state", "method": {"name": "BLYP", "program": "dft", "in_general": "The crystal is relaxed with density functional theory in a plane-wave PAW code, using BLYP, a GGA functional, with spin. DFT starts from a learned potential's guess (PET-MAD or PET-OMat) where that lies near the starting structure, and from the starting structure too where the guess goes far. A few collinear magnetic orders are tried wherever a moment survives, and the relaxation keeps the starting symmetry unless such an order lowers it. All this is at 0 K, for perfectly ordered crystals, without zero-point energy, spin–orbit coupling, a Hubbard U or long-range dispersion forces."}, "values": {"volume_Å3_per_atom": 12.97, "density_g_per_cm3": 3.87, "formation_energy_eV_per_atom": -2.237, "band_gap_eV": 0.33, "least_direct_gap_eV": 0.39, "magnetic_order": "antiferromagnetic", "net_spin_moment_μB_per_formula_unit": 0.0, "largest_atomic_spin_moment_μB": 3.5}, "structure": {"cell": {"a": 5.554, "b": 14.954, "c": 5.62}, "sites": [["Ca", "8d", 0.0394, 0.1108, 0.4829], ["Fe", "4a", 0, 0, 0], ["Fe", "4c", 0.0532, 0.25, 0.9397], ["O", "4c", 0.3918, 0.25, 0.8656], ["O", "8d", 0.0307, 0.6416, 0.9206], ["O", "8d", 0.216, 0.5194, 0.283]], "relaxed_in": "BLYP", "starting_structure": "a measured one from the Crystallography Open Database", "before_relaxation": {"space_group": "Pnma", "cell": {"a": 5.425, "b": 14.784, "c": 5.593}, "sites": [["Ca", "8d", 0.0184, 0.1079, 0.4769], ["Fe", "4a", 0, 0, 0], ["Fe", "4c", 0.0538, 0.25, 0.9346], ["O", "4c", 0.4035, 0.25, 0.8797], ["O", "8d", 0.0267, 0.641, 0.9226], ["O", "8d", 0.2371, 0.5162, 0.2625]]}}, "measured": ["Measured at 300 K: a = 5.425 Å, b = 14.784 Å and c = 5.593 Å (Kagomiya et al., Physical Chemistry Chemical Physics, 2017; COD 7229416). The relaxed volume is 4.1% larger. In the measured cell, the relaxed fractional coordinates put every atom within 0.17 Å of its measured place."], "notes_on_the_results": {"notes": ["Relaxed Ca₂Fe₂O₅: space group Pnma, 36 atoms in the primitive cell, 12.97 Å³ per atom, 3.87 g/cm³", "Neighbours: Ca has 6 O at 2.35 to 2.56 Å [1 more O at 3.04 Å]. Fe1 has 6 O (4 at 2.01 and 2 at 2.17 Å) [FeO₆ octahedron]. Fe2 has 4 O (2 at 1.86, 1 at 1.93 and 1 at 1.94 Å) [FeO₄ tetrahedron, angles 105 to 121°]. O1 has 2 Fe at 1.93 and 1.94 Å (130° apart) and 2 Ca at 2.39 Å. O2 has 2 Fe at 1.86 and 2.17 Å and 2 Ca at 2.35 and 2.46 Å. O3 has 2 Fe at 2.01 Å (158° apart) and 3 Ca (1 at 2.37, 1 at 2.45 and 1 at 2.56 Å). The shortest Ca–Fe distance is 3.05 Å, Ca–Ca 3.35 Å and Fe–Fe 3.50 Å.", "Formation energy: −2.237 eV per atom, from fcc Ca (space group Fm-3m), ferromagnetic bcc Fe (space group Im-3m) and O₂ molecules.", "Magnetism: antiferromagnetic, with no net moment. Spins are opposed in all of the Fe2–Fe2 pairs at 3.50 Å and in all of the Fe1–Fe2 pairs at 3.77 Å. The spins form alternating (120) layers, 2.2 Å apart. The pairs that O bridges at over 140° are Fe–O–Fe at 3.95 Å (158°), all opposed. The moments within atomic spheres, whose radii are about 0.4 of each atom's shortest bond and so grow with it, are Fe1 ±3.50, Fe2 ±3.26, O2 ±0.13 μB.", "This is the lowest state found from 45 collinear starts. On one structure close to the final one, rougher runs with fewer k-points give the states these energies in meV per Fe, by the share of pairs that are opposed: this order (all of Fe2–Fe2 at 3.50 Å, all of Fe1–Fe2 at 3.77 Å and all of Fe1–Fe1 at 3.95 Å), −320; all of Fe2–Fe2 at 3.50 Å, half of Fe1–Fe2 at 3.77 Å and none of Fe1–Fe1 at 3.95 Å, −197; all of Fe2–Fe2 at 3.50 Å, none of Fe1–Fe2 at 3.77 Å and all of Fe1–Fe1 at 3.95 Å, −174; parallel, 0. With each relaxed and with the full k-points, this state lies 266 meV per Fe below parallel spins. The list leaves out further states, from −155 up. In the list, the states at −197 and 0 are metals.", "Band gap (BLYP): 0.33 eV, indirect, from the zone-boundary point k = (0, 0, 0.5) to the zone-boundary point k = (0.5, 0, 0). The least direct gap is 0.39 eV, at the zone-boundary point k = (0, 0, 0.5). Here k is in the reciprocal axes of the conventional cell."]}, "run_times": {"this_calculation": ["The learned potential PET-OMat, first guess at the structure, which DFT may not use (36 atoms): 10 s on 4 vCPUs (AMD EPYC).", "BLYP single point, 6 runs (36 atoms): from 14 s (50 k-points, light settings) to 2.1 min (18 k-points, spin-polarised) on 4 vCPUs, summing to 5.4 min.", "BLYP single point, 47 runs (spin-polarised): from 13 s (36 atoms, 40 k-points, light settings) to 6.3 min (72 atoms, 24 k-points, light settings) on 16 vCPUs, summing to 49 min.", "BLYP relaxation, 4 runs (36 atoms, 100 k-points, spin-polarised): from 3.2 min (8 steps) to 23 min (15 steps) on 16 vCPUs (AMD EPYC), summing to 38 min.", "BLYP single point with band energies, 2 runs (36 atoms, 100 k-points, spin-polarised): 62 s (bands at 28 k-points) and 1.7 min (bands at 120 k-points) on 16 vCPUs (AMD EPYC).", "Together these used 24 vCPU-hours."]}}